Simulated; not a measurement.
{"formula": "Tl2MoF5", "space_group": "C2/c", "property": "magnetic ground state among collinear orders", "method": {"name": "r²SCAN+U (U = 2.7 eV on Mo)", "program": "dft", "known_error": "On oxides and halides with a U in our tests, it told rightly whether a magnet has a net moment or is an antiferromagnet in 158 of 184, missed measured ordered moments by 0.3 μB on average, and gave an order to 10 of 11 that really have none. Its competing phases and elements may have used any of our builds. Put on one zero, their energies agreed within 0.13 meV per atom in nine of ten, but about one magnetic run in fifty ended in another state."}, "notes": ["The moments are spins alone, and a site's is that within a sphere whose radius is about 0.4 of its atom's shortest bond. That holds only a third to three quarters of a 4d or 5d ion's spin.", "A label such as F2 counts that element's sites, in the structure's order.", "The values with spin–orbit coupling rest on a further run, with no atom moved and the spins started along c. All the others leave it out.", "The gap in r²SCAN+U may be too narrow, but a U on Mo or W can also open a gap in a crystal that is really a metal."], "caution": "Some of these results are doubtful; see the notes after them.", "structure": {"cell": {"a": 13.718, "b": 6.292, "c": 7.952, "beta": 122.54}, "sites": [["Tl", "8f", 0.1633, 0.4958, 0.4853], ["Mo", "4a", 0, 0, 0], ["F", "4e", 0, 0.8892, 0.25], ["F", "8f", 0.0501, 0.2975, 0.1229], ["F", "8f", 0.1669, 0.1078, 0.6249]], "relaxed_in": "r²SCAN+U (U = 2.7 eV on Mo)", "starting_structure": "a calculated one from the Alexandria database"}, "values": {"magnetic_order": "antiferromagnetic", "kind_of_order_is_decided_in_this_method": true, "net_moment_μB_per_formula_unit": 0.0, "site_moments_μB": {"Mo": [1.73, -1.73], "F2": [0.04, -0.04], "F3": [0.03, -0.03]}, "with_spin_orbit": {"sizes_of_spin_moments_μB": {"Mo": 1.73}}, "without_it_on_the_same_k_points": {"sizes_of_spin_moments_μB": {"Mo": 1.73}}, "list_of_orders": [{"order": "the ground state's order (spins opposed in all of the Mo–Mo pairs at 3.97 Å, none at 6.29 Å and all at 6.60 Å)", "energy_meV_per_magnetic_atom": -3.1}, {"order": "spins opposed in all of the Mo–Mo pairs at 3.97 Å, all at 6.29 Å and half at 6.60 Å", "energy_meV_per_magnetic_atom": -3.1}, {"order": "spins opposed in all of the Mo–Mo pairs at 3.97 Å, none at 6.29 Å and none at 6.60 Å", "energy_meV_per_magnetic_atom": -3.0}, {"order": "spins opposed in half of the Mo–Mo pairs at 3.97 Å, none at 6.29 Å and half at 6.60 Å", "energy_meV_per_magnetic_atom": -1.4}, {"order": "parallel spins", "energy_meV_per_magnetic_atom": 0}]}, "ground_state": {"method": "r²SCAN+U", "program": "dft", "energy_above_hull_meV_per_atom": 0}, "notes_on_the_results": {"notes": ["By their coarse meshes of k-points, the list's energies can be several meV off.", "Spins are opposed in all of the Mo–Mo pairs at 3.98 Å. The spins form alternating (001) layers, 3.4 Å apart. The pairs that F bridges at over 140° are Mo–F–Mo at 3.98 Å (141°), all opposed.", "This is the lowest state found from nine collinear starts. The list's distances and energies, per Mo, are from rougher runs with fewer k-points, on the structure relaxed from parallel spins. With the two compared states relaxed and with the full k-points, this state lies 3.6 meV per Mo below parallel spins. The list leaves out further states, from −1.4 up."]}}